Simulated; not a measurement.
{"formula": "NaYCoCl6", "space_group": "P-31c", "property": "band gap", "method": {"name": "HSE06, without phonons or spin–orbit coupling", "program": "dft", "known_error": "In our tests on 44 magnetic insulators of 3d metals, HSE06 missed the measured gap, mostly an edge of absorption, by 0.7 eV on average, and was usually too wide."}, "notes": ["HSE06's band edges were sought on its k-mesh, at points where the ground state's bands lie at or near their edges, and where its own levels pointed to a narrower gap. So a place that symmetry doesn't fix is usually taken from those bands, and is only rough.", "Excitations within a partly filled d shell can absorb light far below this gap.", "Coordinates of k are in the reciprocal axes of the conventional cell.", "The remaining notes are on the crystal's structure and ground state.", "r²SCAN+U+rVV10 can choose the wrong magnetic order, or give one to a crystal that really has none."], "caution": "The crystal's structure or ground state is in some doubt; see the notes after the results.", "structure": {"cell": {"a": 6.522, "c": 11.986}, "sites": [["Na", "2b", 0, 0, 0], ["Y", "2c", "1/3", "2/3", 0.25], ["Co", "2d", "2/3", "1/3", 0.25], ["Cl", "12i", 0.0206, 0.3626, 0.6315]], "relaxed_in": "r²SCAN+U+rVV10 (U = 2.3 eV on Co)", "starting_structure": "a calculated one from the Alexandria database"}, "values": {"band_gap_eV": 4.54, "gap_type": "indirect, but nearly direct", "valence_top_at": "M", "conduction_bottom_at": "near k = (0.67, −0.33, 0.14)", "least_direct_gap_eV": 4.56, "least_direct_gap_at": "K", "sizes_of_the_largest_moments_within_atomic_spheres_μB": {"Co": 2.7}}, "ground_state": {"method": "r²SCAN+U+rVV10", "program": "dft", "energy_above_hull_meV_per_atom": 14, "band_gap_eV": 3.52, "magnetic_order": "antiferromagnetic", "kind_of_order_is_decided_in_this_method": false}, "notes_on_the_results": {"notes": ["The remaining notes are on the crystal's structure and ground state.", "The magnetic order is undecided, since the lowest states are too close to rank with confidence."]}, "run_times": {"this_property": ["HSE06 single point with band energies (18 atoms, 18 k-points, bands at 3 k-points, spin-polarised): 73 s on 16 vCPUs (Intel Xeon)."]}}